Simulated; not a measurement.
{"formula": "EuNH", "space_group": "Pnma", "property": "band gap", "method": {"name": "HSE06, without phonons or spin–orbit coupling", "program": "our DFT code", "known_error": "In our tests on three rock-salt chalcogenides of divalent europium, HSE06's gap was 1 to 1.5 eV narrower than the measured one, and we have no test on its other compounds."}, "notes": ["With divalent europium this gap depends on the code: VASP's is usually about 0.3 eV narrower than our DFT code's.", "HSE06 with spin–orbit coupling isn't set up here for magnets.", "The remaining notes are on the crystal's structure and ground state.", "r²SCAN can make the volume of a compound of divalent Eu 5% too small.", "r²SCAN can choose the wrong magnetic order in a metal."], "caution": "The crystal's structure or ground state is in some doubt; see the notes after the results.", "structure": {"cell": {"a": 7.356, "b": 3.844, "c": 5.425}, "sites": [["Eu", "4c", 0.1464, 0.25, 0.1979], ["N", "4c", 0.122, 0.25, 0.7384], ["H", "4c", 0.0145, 0.25, 0.6142]], "relaxed_in": "r²SCAN", "starting_structure": "a calculated one from the Open Quantum Materials Database"}, "values": {"band_gap_eV": 0.07, "gap_type": "direct", "valence_top_at": "Γ", "conduction_bottom_at": "Γ", "least_direct_gap_eV": 0.07, "band_gap_with_spin_orbit_eV": null}, "ground_state": {"method": "r²SCAN", "program": "our DFT code", "energy_above_hull_meV_per_atom": 0, "band_gap_eV": 0.0, "magnetic_order": "ferromagnetic"}, "notes_on_the_results": {"notes": ["Both edges belong to the majority spin.", "The remaining notes are on the crystal's structure and ground state.", "r²SCAN puts europium's filled 4f states too high, which often closes a gap, and then makes its magnetic order unreliable. In that functional the crystal's electrons nearly fill whole bands, so the real one may well be a semiconductor."]}, "run_times": {"this_property": ["Our DFT code, HSE06 single point with band energies, 4 runs (12 atoms, 108 k-points, spin-polarised): from 62 s (bands at 4 k-points) to 94 s (bands at 16 k-points) on 16 vCPUs (Intel Xeon), summing to 5.1 min.", "Our DFT code, PBEsol+U single point, 2 runs (12 atoms, 16 k-points, spin-polarised): 5 to 6 s each on 4 vCPUs (Intel Xeon).", "Our DFT code, PBEsol+U search for the lowest filling of the orbitals (12 atoms, 16 k-points, spin-polarised, light settings): 23 s on 4 vCPUs (Intel Xeon).", "Together these used 84 vCPU-minutes."]}}